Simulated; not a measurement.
{"material": "amorphous AlGaO₃ on GaN", "family": "amorphous insulators on GaN and silicon carbide", "design": {"channel": "GaN", "host": "Ga", "guest": "Al", "share": 0.5, "nitrogen": 0}, "what": "band alignment of amorphous AlGaO₃ on GaN(0001)", "method": "The line-up is the mean of 10 stacks in r²SCAN, and the insulator's edges are the median of 6 vibrating cells in dielectric-dependent PBE0. All were quenched with the learned potential PET-MAD. The channel's edges are HSE06's, with spin–orbit coupling. The code is our DFT code, but for the channel's lattice and spin–orbit shift and the permittivity, which are VASP's. The interfaces are abrupt, with no interlayer. A stack has a gap if r²SCAN gives it over 0.3 eV at its one k-point. The others are averaged in, and the barriers are unsound if they are the majority. The optical permittivity is from r²SCAN in VASP.", "check_against_measurements": {"summary": "Barriers for holes were compared with 18 photoemission values from three groups, mostly of simple oxides on GaN. A change of insulator within one group's values was 0.63 eV off, against 1.03 eV for predicting no change, but among the metal oxides alone it was hardly better than predicting no change. Barriers for electrons failed the same check (1.6 eV off, no better than no change), and oxynitrides, the interface's own dipole and the other properties are unchecked.", "properties": {"barrier for holes": {"bar": "missed, with an error in a change of 0.63 eV, where 0.5 was allowed and predicting no change gives 1.03", "least_change_taken_as_resolved": "0.65 eV"}}, "failed": {"barrier for electrons": "an error in a change of 1.63 eV, against a bar of 0.50 and 1.60 for predicting no change"}}, "caveats": ["The hybrid's gaps of these glasses can miss those of real films by about 2 eV either way. Silica's is 9.9 eV against a measured 8.9 (Afanas'ev and Stesmans, 2000), and MgO's barriers on GaN are 2.3 eV for holes and 0.1 for electrons, against a measured 1.2 and 2.8 (Supardan and colleagues, 2019)."], "caution": "Some of these results are doubtful; see the notes after them.", "against_photoemission": "This very pair wasn't compared. In the check's Al₂O₃ on GaN, the insulator's conduction edge over the channel's valence edge is 0.13 eV above the median of 3 series of measurements (whose values span 0.8 eV), and the barrier for holes is within 0.1 eV of the median of 2 series of measurements (whose values span 0.8 eV). In the check's Al₀.₆₄Ti₀.₃₆O₁.₆₈ on GaN, the insulator's conduction edge over the channel's valence edge is 1.55 eV above one group's measured value, and the barrier for holes is 0.66 eV above one group's measured value. In the check's Ga₂O₃ on GaN, the insulator's conduction edge over the channel's valence edge is 0.38 eV below one group's measured value, and the barrier for holes is within 0.1 eV of one group's measured value. This design may miss by another amount.", "percent_of_stacks_with_a_gap": 100.0, "channel_gap_ev": 3.154, "values": {"electron_barrier_ev": 1.221, "hole_barrier_ev": 1.452, "insulator_gap_ev": 5.827, "density_g_cm3": 3.887, "optical_permittivity": 2.937}, "standard_errors_of_sampling": {"electron_barrier_ev": 0.133, "hole_barrier_ev": 0.139, "insulator_gap_ev": 0.113, "density_g_cm3": 0.084, "optical_permittivity": 0.05}, "definitions": "The barrier for holes is the channel's valence edge less the insulator's, and that for electrons is the insulator's conduction edge less the channel's. By our own rule, the glass's valence edge passes over one filled level for every 20 anions, which in oxides usually puts it 0.2 to 0.7 eV under the highest, and with nitrogen can put it further. Its conduction edge passes over up to as many empty levels that are spread over fewer than ten atoms.", "notes_on_the_results": {"known_limit": "Against 12 measured cases on GaN and SiC, ten of this method's conduction edges were within about 0.8 eV, as often high as low. MgO's was about 3 eV too low, and that of an oxide of Al and Ti 1.5 eV too high. So a change in the barrier for electrons between insulators was no better than predicting none. "}, "run_times": ["r²SCAN and HSE06 on the channel's crystal in our DFT code (4 atoms): 11 s on 16 vCPUs (Intel Xeon).", "melt, quench and vibrations of the glass with PET-MAD, 6 runs (125 atoms): 2,563 to 3,198 s each on 4 vCPUs (AMD EPYC).", "r²SCAN relaxation of the glass in our DFT code, 6 runs (125 atoms): 83 to 258 s each on 16 vCPUs (AMD EPYC).", "levels of the glass in our DFT code, once with HSE06 and twice with dielectric-dependent PBE0, 6 runs (125 atoms): 264 to 330 s each on 16 vCPUs (AMD EPYC).", "melt and quench of the insulator on the channel with PET-MAD, 10 runs (307 atoms): 721 to 1,979 s each on 16 vCPUs (AMD EPYC, Intel Xeon).", "r²SCAN relaxation of the stack in our DFT code, 10 runs (397 atoms): 374 to 680 s each on 16 vCPUs (AMD EPYC, Intel Xeon)."]}